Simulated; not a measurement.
{"formula": "Cd2As2O7", "space_group": "C2/m", "property": "relaxed structure and formation energy", "method": {"name": "r²SCAN", "program": "dft", "known_error": "On oxides and halides in our tests, it missed measured formation enthalpies by 0.07 eV per atom and volumes by 1% on average. Its competing phases and elements may have used any of our builds. Put on one zero, their energies agreed within 0.13 meV per atom in nine of ten, but about one magnetic run in fifty ended in another state."}, "notes": ["The hull is built from a list of measured and predicted phases of these elements, in the same method. Most of those were relaxed by a learned potential and then loosely by DFT, which in a few left the potential's cell as it was.", "A label such as O1 counts that element's sites, in the structure's order.", "The formation energy is relative to hcp Cd, black As (not its usual form) and O₂ molecules.", "A real form can lie above another if it is made at high pressure or temperature. DFT can also misrank two forms, as r²SCAN puts rutile above anatase, and hcp Co above bcc.", "The gap in r²SCAN is typically 20 to 30% too narrow, by our tests."], "caution": "Some of these results are doubtful; see the notes after them.", "values": {"formation_energy_eV_per_atom": -1.42, "energy_above_hull_meV_per_atom": 7, "cohesive_energy_eV_per_atom": 3.94, "band_gap_eV": 2.54, "gap_is_direct": false, "least_direct_gap_eV": 2.98, "density_g_per_cm3": 5.34, "volume_Å3_per_atom": 13.76, "magnetic_order": "none", "dimensions_of_bonding": 3, "is_polar": false, "nearest_neighbours_Å": {"As–O": 1.67, "Cd–O": 2.24}, "neighbours": {"Cd": "6 O (2 at 2.24, 2 at 2.29 and 2 at 2.36 Å)", "As": "4 O (1 at 1.67, 2 at 1.68 and 1 at 1.73 Å) [AsO₄ tetrahedron, angles 104 to 113°]", "O1": "2 As at 1.73 Å (180° apart)", "O2": "1 As at 1.67 Å and 2 Cd at 2.29 Å", "O3": "1 As at 1.68 Å and 2 Cd at 2.24 and 2.36 Å"}, "shortest_distances_of_other_pairs_Å": {"Cd–Cd": 3.56}, "lowest_mixture_of_other_formulas": [{"formula": "Cd3(AsO4)2", "space_group": "P2_1/c", "share_of_atoms": 0.591, "formation_energy_eV_per_atom": -1.429, "structure_is_from": "the Materials Project"}, {"formula": "CdAs2O6", "space_group": "P-31m", "share_of_atoms": 0.409, "formation_energy_eV_per_atom": -1.408, "structure_is_from": "the Materials Project"}], "energy_above_that_mixture_meV_per_atom": 0}, "measured": ["Measured at an unlisted temperature: a = 6.945 Å, b = 9.037 Å, c = 4.853 Å and β = 101.77° (Weil, Acta Crystallographica E, 2001; COD 2200093). The relaxed volume is 1.5% larger. In the measured cell, the relaxed fractional coordinates put every atom within 0.02 Å of its measured place.", "Measured: volume 13.55 Å³/atom (293 K, diffraction)."], "structure": {"cell": {"a": 7, "b": 9.067, "c": 4.871, "beta": 101.73}, "sites": [["Cd", "4g", 0, 0.3039, 0], ["As", "4i", 0.227, 0, 0.41], ["O", "2c", 0, 0, 0.5], ["O", "4i", 0.3853, 0, 0.7168], ["O", "8j", 0.2355, 0.1544, 0.2236]], "relaxed_in": "r²SCAN", "before_relaxation": {"source": "a measured one from the Crystallography Open Database", "space_group": "C2/m", "cell": {"a": 6.945, "b": 9.037, "c": 4.853, "beta": 101.77}, "sites": [["Cd", "4g", 0, 0.3043, 0], ["As", "4i", 0.2249, 0, 0.4109], ["O", "2c", 0, 0, 0.5], ["O", "4i", 0.3843, 0, 0.7172], ["O", "8j", 0.2344, 0.1541, 0.2247]]}}, "notes_on_the_results": {"notes": ["A learned potential took the relaxation's first steps, and DFT finished it. Its relaxation looked for no distortion of lower symmetry, except any that an order of spins or orbitals brings. A separate calculation of its harmonic phonons, in the same method, gave an imaginary mode. That may mean that the crystal would distort at 0 K. These values are for the structure as given.", "Through its 6 O, Cd shares edges with 3 Cd, and corners with 6 As. Through its 4 O, As shares corners with 6 Cd and 1 As (As–O–As 180°).", "The crystal lies 7 meV per atom above another structure of this formula, one built by analogy with a form of Cd₂V₂O₇, in space group P-1. That structure has a formation energy of −1.427 eV per atom and 12.6 Å³ per atom, and is listed with 22 atoms in its primitive cell. On its own mesh of k-points, that structure's gap is 2.5 eV in r²SCAN.", "The relaxed crystal is itself among the listed phases, one from the Materials Project, and the Materials Project or the COD lists a sample in its space group.", "No moments survive from a start with parallel spins.", "The band gap is indirect, from the zone-boundary point k = (0, 0, 0.5) to Γ. The least direct gap lies at Γ. Here k is in the reciprocal axes of the conventional cell."]}, "run_times": {"relaxation_and_ground_state": ["r²SCAN single point, 2 runs (11 atoms): 9 s (75 k-points, spin-polarised) and 19 s (288 k-points) on 4 vCPUs.", "r²SCAN relaxation (11 atoms, 75 k-points, 5 steps): 30 s on 4 vCPUs (Intel Xeon Platinum 8375C).", "r²SCAN single point with band energies (11 atoms, 60 k-points, bands at 146 k-points): 6 s on 16 vCPUs (Intel Xeon 6975P-C).", "r²SCAN single point with band energies, 2 runs (11 atoms, 60 k-points): 6 s (bands at 10 k-points) and 15 s (bands at 20 k-points) on 4 vCPUs.", "Together these used 6.9 vCPU-minutes."]}}